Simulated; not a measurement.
{"formula": "PrTaO4", "space_group": "P2_1/c", "property": "lattice thermal conductivity", "of": {"temperature_K": 600}, "method": {"name": "the phonons' Boltzmann equation with three-phonon, four-phonon and isotope scattering, and wave-like tunnelling between branches, on forces from r²SCAN", "program": "Our DFT code, phono3py 4.13 and FourPhonon 1.3, with our own scripts for the force constants", "known_error": "In our test of r²SCAN near 300 K on 7 crystals with such strongly damped phonons, it was typically a factor of 1.4 from the measured value, and mostly too low."}, "notes": ["The crystal is taken as perfectly ordered, and any mixing of its elements on one kind of site, as in a solid solution, would usually lower the conductivity, and greatly if their masses differ widely.", "The conductivity is a mean over directions, for the perfect lattice as it is at 0 K, whether or not that survives to this temperature.", "The force constants were fitted to the forces in 70 randomly displaced supercells, with Born charges found by perturbation theory in our DFT code with r²SCAN.", "The strongest bonds set the cubic forces' share, which says little of a loosely held atom.", "The carriers' medians are weighted by the heat that each mode carries, and that of the free path needn't be the product of the other two. These medians follow whichever modes still carry the heat, so more scattering can raise them.", "Branches are counted from the lowest at each wavevector.", "The phonons' mesh has 225 wavevectors, and a listed mode's share of the heat is that of all its equivalent wavevectors together. The modes nearest Γ also stand for the longer waves that the mesh misses, so their shares, and those of the lowest frequencies, depend on the mesh. The four-phonon rates are sampled at random, so the lifetime and share of a mode that is scattered mostly that way can be far off.", "Tunnelling between branches is in the conductivity, and is left out of the shares of the heat and of the medians.", "The 4f levels of Pr, which scatter phonons and hold heat in a real crystal, are left out.", "Wavevectors q are in the reciprocal axes of the conventional cell.", "Our tests of these vibrations against measurement had no crystal with a partly filled 4f shell in the core.", "The values leave out spin–orbit coupling.", "The remaining notes are on the crystal's structure and ground state.", "A real form can lie above another if it is made at high pressure or temperature. DFT can also misrank two forms, as r²SCAN puts rutile above anatase, and hcp Co above bcc.", "Pr is calculated as trivalent, with its 4f electrons held in the core, so their moment and levels are left out. Its PAW file is pslibrary's, regenerated with an added f projector that was set by agreement with VASP.", "Pr's filled 4f level can really lie above the anions' bands, and narrow the gap greatly.", "The gap in r²SCAN is usually too narrow, unless a real 4f level lies inside it.", "The ground state's values with spin–orbit coupling are our DFT code's without it, plus the changes that VASP finds in r²SCAN, since our DFT code can't add it with our PAW files that hold 4f electrons in the core."], "caution": "Some of these results are doubtful; see the notes after them.", "structure": {"cell": {"a": 7.638, "b": 5.536, "c": 7.766, "beta": 100.51}, "sites": [["Pr", "4e", 0.1544, 0.2236, 0.4008], ["Ta", "4e", 0.334, 0.7324, 0.195], ["O", "4e", 0.1176, 0.5161, 0.17], ["O", "4e", 0.1684, 0.5107, 0.6321], ["O", "4e", 0.3336, 0.6562, 0.9457], ["O", "4e", 0.443, 0.0896, 0.7946]], "relaxed_in": "r²SCAN", "starting_structure": "a calculated one from the Materials Project"}, "values": {"conductivity_W_per_m_K": 1.9, "conductivity_by_axis_W_per_m_K": {"a": 1.3, "b": 1.8, "c": 2.5}, "isotopically_pure_conductivity_W_per_m_K": 1.9, "conductivity_in_100_nm_grains_W_per_m_K": 1.7, "conductivity_by_axis_within_one_100_nm_grain_W_per_m_K": {"a": 1.3, "b": 1.6, "c": 2.3}, "frequency_below_which_heat_is_carried_in_100_nm_grains_cm-1": {"50%": 78, "90%": 400}, "percent_of_heat_by_the_lowest_three_branches_in_100_nm_grains": 44, "lattice_thermal_diffusivity_mm2_per_s": 0.65, "isochoric_heat_capacity_MJ_per_m3_K": 2.86, "heat_carriers": {"median_free_path_nm": 3.4, "median_speed_km_per_s": 2.4, "median_lifetime_ps": 1.4, "percent_of_heat_capacity_that_carries_half_the_heat": 1.5}, "frequency_below_which_heat_is_carried_cm-1": {"50%": 69, "90%": 371}, "percent_of_heat_by_frequency_cm-1": {"0 to 100": 62, "100 to 200": 21, "200 to 300": 5, "300 to 400": 4, "400 to 500": 3, "500 to 600": 2, "over 600": 4}, "percent_of_heat_by_branch": {"1": 11, "2": 24, "3": 14, "4": 3, "5": 5, "6": 2, "7 to 72": 40}, "modes_that_carry_the_most_heat": [{"branch": 2, "at": "q = (0, 0, 1/5)", "equivalent_wavevectors": 2, "frequency_cm-1": 35, "speed_km_per_s": 3.8, "lifetime_ps": 15, "percent_of_heat": 4.7}, {"branch": 2, "at": "q = (0, 1/9, 0)", "equivalent_wavevectors": 2, "frequency_cm-1": 24, "speed_km_per_s": 3.4, "lifetime_ps": 21, "percent_of_heat": 3.7}, {"branch": 3, "at": "q = (0, 1/9, 0)", "equivalent_wavevectors": 2, "frequency_cm-1": 40, "speed_km_per_s": 5.7, "lifetime_ps": 7.5, "percent_of_heat": 3.6}, {"branch": 3, "at": "q = (0, 0, 1/5)", "equivalent_wavevectors": 2, "frequency_cm-1": 53, "speed_km_per_s": 5.8, "lifetime_ps": 4.4, "percent_of_heat": 3.2}, {"branch": 2, "at": "q = (1/5, 1/9, 0)", "equivalent_wavevectors": 4, "frequency_cm-1": 33, "speed_km_per_s": 2.9, "lifetime_ps": 8.4, "percent_of_heat": 2.5}, {"branch": 1, "at": "q = (0, 0, 1/5)", "equivalent_wavevectors": 2, "frequency_cm-1": 23, "speed_km_per_s": 2.5, "lifetime_ps": 18, "percent_of_heat": 2.5}, {"branch": 2, "at": "q = (0, 1/9, 1/5)", "equivalent_wavevectors": 4, "frequency_cm-1": 37, "speed_km_per_s": 3.1, "lifetime_ps": 7.5, "percent_of_heat": 2.4}, {"branch": 3, "at": "q = (1/5, 0, −1/5)", "equivalent_wavevectors": 2, "frequency_cm-1": 60, "speed_km_per_s": 5.3, "lifetime_ps": 3.7, "percent_of_heat": 2.1}], "heat_capacity_weighted_anharmonic_linewidth_percent_of_frequency": 6.4, "cubic_forces_at_classical_thermal_displacements_percent_of_harmonic": 20, "four_phonon_percent_of_heat_carrying_phonons_scattering": 18, "tunnelling_percent_of_conductivity": 42}, "ground_state": {"method": "r²SCAN", "program": "our DFT code", "energy_above_hull_meV_per_atom": 14, "magnetic_order_without_4f_moments": "none"}, "notes_on_the_results": {"notes": ["The conductivity would be 15% higher without four-phonon scattering, and 1% lower in the relaxation-time approximation.", "Our own correction for the longest sound waves, which phono3py's mesh samples poorly, gives 8% of the conductivity.", "The grains' walls are taken to scatter every phonon. The conductivity in grains includes 0.78 W/(m K) of tunnelling, which was calculated again with the walls' scattering added to the modes' widths. The values by axis within one grain include tunnelling.", "Tunnelling isn't calculated again for the mean values without four-phonon scattering and with one isotope of each element, but is held at 0.77 W/(m K).", "By the fitted force constants, the lowest optical mode at Γ is 50 cm⁻¹, moving the atoms mostly along c, with 92% of its kinetic energy on Ta; and the lowest mode of the waves that double the cell, at q = (1/2, 0, 0), is 15 cm⁻¹, moving the atoms mostly along b, with 47% of its kinetic energy on Ta, 39% on Pr and 14% on O. Under 40 cm⁻¹ the fit can be off by tens of cm⁻¹, and can hide a weak instability. A mode can be low because its atoms are heavy, so these shares needn't show which atom is held most loosely.", "At 600 K its phonons are strongly damped. Heat then also shifts their frequencies, which is left out, and can change the value by a third or more.", "A separate calculation of its harmonic spectrum, by frozen waves, found no imaginary mode at its own wavevectors.", "The remaining notes are on the crystal's structure and ground state.", "The crystal lies 14 meV per atom above another structure of this formula, one built by analogy with a form of NdTaO₄, in space group P2/c."]}, "run_times": {"this_property": ["Drawing of randomly displaced supercells: 2 s on 4 vCPUs (AMD EPYC).", "Our DFT code, r²SCAN single point, 74 runs: from 11 s (96 atoms, 2 k-points) to 45 s (120 atoms, 2×2×2 k-mesh) on 16 vCPUs, summing to 23 min.", "Our DFT code, r²SCAN DFPT permittivity and Born charges with their ground state (24 atoms, 32 k-points, 256-point k-mesh for the field's response in a reduced basis): 4.7 min on 16 vCPUs (AMD EPYC).", "phono3py and FourPhonon, phonon Boltzmann transport with three-phonon scattering and randomly sampled four-phonon processes, after a fit of force constants to given forces (24 atoms, 225 three-phonon q-points): 9.3 min on 16 vCPUs (AMD EPYC).", "Together these used 10 vCPU-hours."]}}